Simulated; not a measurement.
{"formula": "BaCa5Ag2", "space_group": "Immm", "property": "Bader charges", "method": {"name": "r²SCAN, with Bader's analysis of the density", "program": "our DFT code", "known_error": "In our tests on over 100 crystals, our DFT code's and VASP's mean charges of an element differed by 0.01 e in the median, and by about 0.3 e at most, in perchlorates, where our DFT code's match a calculation with all the electrons."}, "notes": ["A Bader charge is not an oxidation state: in a salt it's usually smaller, and in an alloy it also counts how the atoms share the space.", "Our own script averages the atoms' charges, and gives any maximum of the density on a bond between two like atoms of a non-metal or metalloid to those atoms.", "Electrons between the atoms, as in an electride, count as an atom's unless the density has a maximum there."], "caution": "Some of these results are doubtful; see the notes after them.", "values": {"mean_charges_e": {"Ba": 1.11, "Ca": null, "Ag": -2.55}, "mean_basin_volumes_Å3": {"Ba": 39.6, "Ca": 24.2, "Ag": 61.9}, "electrons_outside_the_atoms_per_formula_unit": null}, "structure": {"cell": {"a": 5.019, "b": 9.526, "c": 12.602}, "sites": [["Ba", "2a", 0, 0, 0], ["Ca", "2d", 0.5, 0, 0.5], ["Ca", "8l", 0, 0.1914, 0.3388], ["Ag", "4j", 0.5, 0, 0.2533]], "relaxed_in": "r²SCAN", "starting_structure": "a calculated one from the Alexandria database"}, "ground_state": {"method": "r²SCAN", "program": "our DFT code", "energy_above_hull_meV_per_atom": 71, "magnetic_order": "none"}, "notes_on_the_results": {"notes": ["The density has maxima away from the nuclei, whose 0.89 electrons per formula unit belong to no atom.", "Some are so faint that a small change of the density could remove them. Ca has +0.98 e with them and about +0.80 without, so its charge is not settled.", "The basins leave out 6% of the cell, where the density is under 0.001 electrons per bohr³ or belongs to no atom."]}, "run_times": {"this_property": ["Our DFT code, r²SCAN single point with Bader charges (8 atoms, 288 k-points): 28 s on 4 vCPUs (AMD EPYC)."]}}